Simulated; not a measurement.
{"formula": "GaAlTe2", "space_group": "P-6m2", "property": "electronic permittivity and Born charges", "method": {"name": "HSE06 perturbation theory, with the ions held, on the structure from r²SCAN+rVV10", "program": "dft", "known_error": "In our tests of HSE06 on 19 crystals without moments, the electronic permittivity was typically 2% from the measured one, and at worst 35% too low."}, "notes": ["The indices and the reflectance, at normal incidence, hold well below the gap and above the vibrations, and the polarisability is by Clausius and Mossotti's relation. A single permittivity is a mean over directions, and the single index and the reflectance follow from the mean electronic permittivity. The principal indices are listed lowest first, and the birefringence is their spread.", "Tensors have x along a and y in the plane of a and b, and a Born tensor is that of the atom at its site's listed position, with a row for each direction of the field. An element's sites are numbered in the structure's order.", "The structure's stability wasn't tested in HSE06.", "The values leave out spin–orbit coupling.", "The remaining notes are on the crystal's structure and ground state.", "Without spin–orbit coupling, a narrow gap in r²SCAN+rVV10 of a compound of Sb, Te, Hg or Tl can be too wide as well as too narrow."], "caution": "Some of these results are doubtful; see the notes after them.", "structure": {"cell": {"a": 4.076, "c": 17.142}, "sites": [["Ga", "2g", 0, 0, 0.0708], ["Al", "2h", "1/3", "2/3", 0.4253], ["Te", "2g", 0, 0, 0.3513], ["Te", "2i", "2/3", "1/3", 0.144]], "relaxed_in": "r²SCAN+rVV10", "starting_structure": "a calculated one, made by putting other elements into a structure from the Materials Project or the Crystallography Open Database and relaxing it with the learned potential PET-OMat"}, "values": {"electronic_permittivity": 7.61, "refractive_index": 2.76, "principal_refractive_indices": [2.488, 2.884, 2.884], "birefringence": 0.396, "reflectance_below_the_gap": 0.219, "electronic_polarisability_Å3_per_formula_unit": 20.2, "electronic_permittivity_tensor": [[8.31, 0, 0], [0, 8.31, 0], [0, 0, 6.19]], "born_charges_e": [{"site": "Ga", "mean": 1.68, "tensor": [[2.14, 0, 0], [0, 2.14, 0], [0, 0, 0.76]]}, {"site": "Al", "mean": 1.63, "tensor": [[2.02, 0, 0], [0, 2.02, 0], [0, 0, 0.87]]}, {"site": "Te1", "mean": -1.62, "tensor": [[-2.01, 0, 0], [0, -2.01, 0], [0, 0, -0.86]]}, {"site": "Te2", "mean": -1.69, "tensor": [[-2.15, 0, 0], [0, -2.15, 0], [0, 0, -0.77]]}]}, "ground_state": {"method": "r²SCAN+rVV10", "program": "dft", "energy_above_hull_meV_per_atom": 14, "magnetic_order": "none"}, "notes_on_the_results": {"notes": ["Those differ slightly, which adds to the error of any difference between the runs, and can by itself fail a check.", "The field's first k-mesh was too coarse, so HSE06's response is from a finer one.", "Where the gap without exact exchange is narrow or closed, as it is here, HSE06's electronic permittivity can be far off.", "The remaining notes are on the crystal's structure and ground state.", "The crystal lies 14 meV per atom above another structure of this formula, one from our own calculations in space group Cm."]}, "run_times": {"this_property": ["HSE06 single point (8 atoms, 54 k-points): 16 s on 16 vCPUs (AMD EPYC).", "HSE06 DFPT permittivity and Born charges with their ground state (8 atoms, 54 k-points): 5.7 min on 32 vCPUs (AMD EPYC).", "r²SCAN DFPT permittivity and Born charges with their ground state (8 atoms, 54 k-points): 68 s on 4 vCPUs (AMD EPYC).", "r²SCAN DFPT permittivity and Born charges with their ground state (8 atoms, 128 k-points, 363-point k-mesh for the density and further k-points of its own for the field's response): 68 s on 4 vCPUs (Intel Xeon 6975P-C).", "HSE06 DFPT permittivity and Born charges with their ground state (8 atoms, 162 k-points, further k-points of its own for the field's response): 2.5 min on 32 vCPUs (AMD EPYC).", "Together these used 4.6 vCPU-hours."]}}